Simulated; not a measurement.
{"formula": "Pb2B2O5", "space_group": "P1", "property": "spontaneous polarisation and its reversal", "method": {"name": "r²SCAN, by the Berry phase along a path from a relaxed non-polar structure, at 0 K", "program": "The DFT code, with our own scripts for that structure, the path, the branch and the barrier", "known_error": "No measurement tests this route's polarisation, but those of 22 ferroelectric phases were typically 28% from the measured ones in our tests."}, "notes": ["The polarisation by this route is the change from the reference, a non-polar structure halfway to the reversed crystal, on the one branch that the Berry phase follows over 7 points of a path from there to the crystal, which are interpolated and not relaxed. It is the charge that this route carries, and one that moves other atoms, or turns whole molecules, can give another size or the opposite sign.", "The components add as vectors along the cell's oblique axes, and so aren't projections.", "The reference was relaxed with its symmetry held, and is given with its own axes, origin and order of sites.", "The ideal field comes from the path's steepest slope of the energy against the polarisation, with the whole crystal turning over at once. Real crystals switch at far lower fields, by moving the walls between domains, if they don't break down first.", "References were sought only in the crystal's primitive cell. An antipolar order that needs a larger cell wasn't tried, and could lie far lower, even below the crystal.", "Where a cation has a lone pair, as Pb, Bi and Sn can, r²SCAN can greatly overstate the polar distortion, as it did in PbTiO₃ and Sn₂P₂S₆.", "Beside a near reference, a far one is taken for the top of the polar well only where a firm path with a low barrier leads to it.", "The values leave out spin–orbit coupling.", "The remaining notes are on the crystal's structure and ground state.", "The gap in r²SCAN is typically 20 to 30% too narrow, by our tests.", "With spin–orbit coupling a gap in r²SCAN is usually too narrow, so it needn't be nearer the real one than the gap without."], "caution": "Some of these results are doubtful; see the notes after them.", "values": {"spontaneous_polarisation_μC_per_cm2": null, "switching_barrier_upper_bound_meV_per_atom": 199, "polar_well_depth_upper_bound_meV_per_atom": 101, "ideal_switching_field_upper_bound_MV_per_cm": 129, "polarisation_by_this_route_μC_per_cm2": 65.4, "its_components_along_the_axes_μC_per_cm2": {"a": 41.8, "b": 1.4, "c": -60.9}, "quanta_between_branches_μC_per_cm2": {"a": 30.7, "b": 31.8, "c": 34.4}, "shifts_along_the_polarisation_Å": {"Pb1": 0.82, "Pb2": 0.72, "Pb3": 0.58, "Pb4": 0.56, "Pb5": 0.39, "Pb6": 0.38, "B1": 0.54, "B2": 0.55, "B3": 0.47, "B4": -0.13, "B5": 0.69, "B6": 0.49, "O1": -0.63, "O2": -0.26, "O3": 0.74, "O4": 0.41, "O5": -0.4, "O6": 0.03, "O7": 0.25, "O8": 0.22, "O9": -0.45, "O10": -0.16, "O11": 0.17, "O12": 0.4, "O13": -0.18, "O14": -0.57, "O15": 0.45}, "reference_band_gap_eV": 3.39, "reference_energy_above_the_crystal_meV_per_atom": 101, "reference_structure": {"space_group": "P-1", "cell": {"a": 7.006, "b": 7.059, "c": 8.937, "alpha": 90.52, "beta": 105.31, "gamma": 98.51}, "sites": [["Pb", "2i", 0.1944, 0.1174, 0.7259], ["Pb", "2i", 0.1979, 0.6407, 0.4217], ["Pb", "2i", 0.2484, 0.6015, 0.9389], ["B", "2i", 0.1109, 0.1545, 0.0911], ["B", "2i", 0.184, 0.1999, 0.4042], ["B", "2i", 0.4481, 0.255, 0.2591], ["O", "1a", 0, 0, 0], ["O", "2i", 0.0297, 0.2811, 0.158], ["O", "2i", 0.0704, 0.3489, 0.8064], ["O", "2i", 0.1014, 0.3121, 0.4905], ["O", "2i", 0.1265, 0.0074, 0.3768], ["O", "2i", 0.3194, 0.1735, 0.1195], ["O", "2i", 0.355, 0.692, 0.7249], ["O", "2i", 0.372, 0.2843, 0.3847]]}}, "structure": {"cell": {"a": 6.999, "b": 7.243, "c": 7.843, "alpha": 76.39, "beta": 76.63, "gamma": 73.66}, "sites": [["Pb", "1a", 0, 0, 0], ["Pb", "1a", 0.0168, 0.0841, 0.4871], ["Pb", "1a", 0.1926, 0.5564, 0.328], ["Pb", "1a", 0.566, 0.9541, 0.8559], ["Pb", "1a", 0.6642, 0.4707, 0.6621], ["Pb", "1a", 0.7514, 0.4872, 0.1711], ["B", "1a", 0.0431, 0.6396, 0.7983], ["B", "1a", 0.1895, 0.3099, 0.6991], ["B", "1a", 0.2023, 0.3453, 0.0069], ["B", "1a", 0.4906, 0.8596, 0.3942], ["B", "1a", 0.5234, 0.1634, 0.1583], ["B", "1a", 0.53, 0.1572, 0.4825], ["O", "1a", 0.0334, 0.2586, 0.0983], ["O", "1a", 0.0455, 0.1889, 0.7305], ["O", "1a", 0.0782, 0.5215, 0.6735], ["O", "1a", 0.117, 0.562, 0.9557], ["O", "1a", 0.305, 0.266, 0.8427], ["O", "1a", 0.3255, 0.2877, 0.5236], ["O", "1a", 0.3445, 0.3235, 0.1262], ["O", "1a", 0.4699, 0.9702, 0.2272], ["O", "1a", 0.4866, 0.6675, 0.4335], ["O", "1a", 0.5153, 0.9504, 0.5223], ["O", "1a", 0.614, 0.2102, 0.2933], ["O", "1a", 0.6627, 0.1712, 0.5965], ["O", "1a", 0.6709, 0.1463, 0.9938], ["O", "1a", 0.9023, 0.4318, 0.407], ["O", "1a", 0.9314, 0.8271, 0.7695]], "relaxed_in": "r²SCAN", "starting_structure": "a calculated one from the Materials Project"}, "ground_state": {"method": "r²SCAN", "program": "dft", "energy_above_hull_meV_per_atom": 0, "magnetic_order": "none"}, "notes_on_the_results": {"notes": ["The polarisation is given as this route's and not as the crystal's, since the route breaks covalent bonds of B and O, and so doesn't show that a field could reverse the crystal.", "The shifts of the crystal's sites run from the reference to the crystal, and are measured from the mean of the O atoms. The largest shift in any direction is 1.24 Å, of O.", "The path has a hump, 40% of the way from the crystal to the reference. It may be far smaller or absent on a better path, and another route could be easier. Without the hump, the barrier would be the reference's own height.", "The path has a gap at every point that was calculated.", "The search went on to far references, which take a large shear, or a shift of over 1.2 Å for some atom or 0.56 Å as a root mean square. Their paths' values are printed only for comparison, since a real crystal may well not switch by so long a route.", "A far one, in space group P-1, lies 94.7 meV per atom above the crystal. Its unrelaxed path's barrier is 376 meV per atom, and it carries 35.2 μC/cm².", "Of three far references that were found, DFT was given only the nearest two."]}, "run_times": {"this_property": ["r²SCAN relaxation, 8 runs (27 atoms): from 8 s (3×3×3 k-mesh, 2 steps) to 72 s (36 k-points, 22 steps) on 16 vCPUs (Intel Xeon), summing to 4.2 min.", "r²SCAN single point, 4 runs (27 atoms): from 23 s (90 k-points) to 38 s (112 k-points) on 16 vCPUs (Intel Xeon), summing to 1.8 min.", "r²SCAN single point with band energies, 4 runs (27 atoms, 24 k-points): from 15 s (bands at 30 k-points) to 29 s (bands at 108 k-points) on 16 vCPUs (Intel Xeon), summing to 85 s.", "r²SCAN single point with Berry-phase polarisation, 17 runs (27 atoms, 4×4×4 k-mesh): 12 to 38 s each on 16 vCPUs, summing to 6.2 min.", "The learned potential PET-OMat, screening of polarisation-switching paths (27 atoms, 3 paths): 43 s on 4 vCPUs (AMD EPYC).", "Together these used 3.7 vCPU-hours."]}}